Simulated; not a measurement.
{"formula": "Ta2Co5AlB2", "space_group": "P4/mbm", "property": "orbital make-up of the electronic states", "method": {"name": "r²SCAN, with Löwdin's projections of the states", "program": "our DFT code", "known_error": "In our tests on 61 crystals, our DFT code and VASP agreed within 0.05 eV on a centre and 1 point on a share nine times in ten, but another choice of orbitals often changes a share by 10 to 60% of itself, and typically moves a centre by 0.1 eV, or by 0.3 for an early metal's d and 0.7 for a metal's p."}, "notes": ["Our DFT code projects the states on free atoms' orbitals, made orthogonal by Löwdin's method, and our own script averages over energy, so counts and shares are approximate.", "A shell's centre is the mean energy of the middle 80% of its filled states, over all its element's atoms, and its marks are the means around their 10% and 90% points. Its count includes its share of the bonds, so a formally empty shell has one too.", "Energies are from the Fermi level, and states are counted down to −12 eV, or −17 for Ta 5d, Al 3p and B 2p. A shell may have gaps between its marks, so its centre is a mean and needn't be a level. Weight in a distant band can pull a mark far out, and the centre too.", "Densities of states are of both spins, and are converged to about 5%, except beside narrow peaks and in dips. Those at the Fermi level are averaged over about 0.1 eV, so beside a steep edge they take in its tail.", "The rest of the states lies in shells that aren't named, such as most elements' outer s, or in no orbital, as between the atoms. Most metals' empty p shells aren't projected on, so their neighbours' counts and shares take in part of that weight.", "These states are calculated without spin–orbit coupling, which would split Ta 5d.", "The remaining notes are on the crystal's structure and ground state.", "r²SCAN puts the magnetic metals Cr, Fe and Co too low in energy beside many of their compounds, so one that has been made can seem unstable, most of all where that element is among its competing phases.", "r²SCAN can give a metal moments that are too large, or that the real one lacks, and can choose the wrong order."], "values": {"filled_shells": {"Ta 5d": {"electrons_per_atom": 4.0, "centre_eV": -3.22, "lower_mark_eV": -6.5, "upper_mark_eV": -0.7}, "Co 3d": {"electrons_per_atom": 7.8, "centre_eV": -2.5, "lower_mark_eV": -4.7, "upper_mark_eV": -1.0}, "Al 3p": {"electrons_per_atom": 2.5, "centre_eV": -3.96, "lower_mark_eV": -7.4, "upper_mark_eV": -1.5}, "B 2p": {"electrons_per_atom": 2.8, "centre_eV": -4.69, "lower_mark_eV": -7.3, "upper_mark_eV": -1.8}}, "states_at_the_fermi_level_per_eV_per_atom": 0.5, "mean_states_per_eV_per_atom_in_ranges_from_the_fermi_level": {"−1.5 to 0 eV": 0.78, "−0.3 to 0 eV": 0.49, "0 to 0.3 eV": 0.49, "0 to 1.5 eV": 0.58}, "shares_at_the_fermi_level_percent": {"Co 3d": 47, "Ta 5d": 31, "B 2p": 8, "Al 3p": 2, "the rest": 12}, "states_at_the_fermi_level_per_eV_per_atom_of_its_element": {"Ta 5d": 0.76, "Co 3d": 0.47, "Al 3p": 0.12, "B 2p": 0.19}}, "structure": {"cell": {"a": 8.683, "c": 2.888}, "sites": [["Ta", "4g", 0.178, 0.678, 0], ["Co", "2c", 0, 0.5, 0.5], ["Co", "8j", 0.0664, 0.2208, 0.5], ["Al", "2a", 0, 0, 0], ["B", "4g", 0.3796, 0.8796, 0]], "relaxed_in": "r²SCAN", "starting_structure": "a calculated one from the Alexandria database"}, "ground_state": {"method": "r²SCAN", "program": "our DFT code", "energy_above_hull_meV_per_atom": 23, "magnetic_order": "ferromagnetic"}, "notes_on_the_results": {"notes": ["Within 1.5 eV of the Fermi level the density of states, per eV and atom and averaged over about 0.1 eV, is highest (1.47) at the lower end of that range. Within 1.5 eV of the Fermi level it is lowest (0.31) at +0.70 eV."]}, "run_times": {"this_property": ["Our DFT code, r²SCAN single point with density of states (20 atoms, 192 k-points, 1,472-point k-mesh for the density of states, spin-polarised): 2.4 min on 16 vCPUs (Intel Xeon)."]}}